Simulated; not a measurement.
{"formula": "Ca3In2O6", "space_group": "Pmc2_1", "property": "spin–orbit splittings at the band edges", "method": {"name": "r²SCAN with spin–orbit coupling", "program": "dft", "known_error": "In our tests on 11 semiconductors with no atom heavier than tellurium, r²SCAN's split-off energies were typically 5% under the measured ones (in Carrier and Wei, arXiv:cond-mat/0403409), while its gaps are usually too narrow, and its spin splittings have had only one test against measurement (Sakano et al., arXiv:1205.3005)."}, "notes": ["The bands, and so the gap, were made self-consistent with spin–orbit coupling, with no atom moved.", "Coordinates of k are in the reciprocal axes of the conventional cell.", "The remaining notes are on the crystal's structure and ground state.", "The gap in r²SCAN is typically 20 to 30% too narrow, by our tests."], "values": {"r²SCAN_gap_without_the_coupling_eV": 2.83, "r²SCAN_gap_with_the_coupling_eV": 2.84, "valence_top_at": "zone-boundary point k = (0, 0.5, 0)", "conduction_bottom_at": "Γ", "valence_spin_splitting_meV": 0, "valence_spin_splitting_coefficient_α_eV_Å": "under 0.05", "conduction_spin_splitting_meV": 0, "conduction_spin_splitting_coefficient_α_eV_Å": "under 0.05"}, "structure": {"cell": {"a": 3.22, "b": 10.916, "c": 16.593}, "sites": [["Ca", "2a", 0, 0.1092, 0.0013], ["Ca", "2a", 0, 0.1312, 0.3954], ["Ca", "2a", 0, 0.3714, 0.6928], ["Ca", "2b", 0.5, 0.1533, 0.1881], ["Ca", "2b", 0.5, 0.3405, 0.903], ["Ca", "2b", 0.5, 0.3868, 0.5], ["In", "2a", 0, 0.0972, 0.7735], ["In", "2a", 0, 0.3824, 0.088], ["In", "2a", 0, 0.4002, 0.3122], ["In", "2b", 0.5, 0.1261, 0.5937], ["O", "2a", 0, 0.0018, 0.1404], ["O", "2a", 0, 0.1995, 0.8792], ["O", "2a", 0, 0.2543, 0.5589], ["O", "2a", 0, 0.2952, 0.2063], ["O", "2a", 0, 0.4684, 0.9656], ["O", "2b", 0.5, 0.0396, 0.4799], ["O", "2b", 0.5, 0.033, 0.3018], ["O", "2b", 0.5, 0.2075, 0.7137], ["O", "2b", 0.5, 0.25, 0.0509], ["O", "2b", 0.5, 0.2954, 0.3728], ["O", "2b", 0.5, 0.4691, 0.7919], ["O", "2b", 0.5, 0.4896, 0.6198]], "relaxed_in": "r²SCAN", "starting_structure": "a calculated one from the Materials Project"}, "ground_state": {"method": "r²SCAN", "program": "dft", "energy_above_hull_meV_per_atom": 30, "magnetic_order": "none"}, "notes_on_the_results": {"notes": ["Without the coupling, neither edge is a threefold level that lies clear of the other bands, so no split-off energy is given.", "Spins at the valence edge: the band's two branches lie within 1 meV of each other. Near the zone-boundary point k = (0, 0.5, 0) they have no splitting that is linear in k, or one with a coefficient under 0.05 eV Å. The fit gives about 0.010, which is too small to be resolved here.", "Spins at the conduction edge: the band's two branches lie within 1 meV of each other. Near Γ they have no splitting that is linear in k, or one with a coefficient under 0.05 eV Å. The fit gives about 0.005, which is too small to be resolved here."]}, "run_times": {"this_property": ["r²SCAN+SOC single point with band energies (44 atoms, 20 k-points, with a search for the band edges over many further k-points): 6.2 min on 16 vCPUs (AMD EPYC)."]}}